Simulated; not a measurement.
{"formula": "Sr4Zr3TiO12", "space_group": "P-1", "property": "point defect", "of": {"defect": "O vacancy", "site": ["O", "2i", 0.4424, 0.4916, 0.2592]}, "method": {"name": "HSE06 supercell at one k-point, with the atoms held where r²SCAN left them after a search in PBEsol, and corrected for its size", "program": "VASP 6.6.1, with our DFT code for the band gap and the permittivities, and pydefect 0.10.1 for the correction", "known_error": "Seven anion vacancies' levels were 0.5 eV from measured ones on average."}, "notes": ["In such a compound of Ti, HSE06's gap may be too wide as well as too narrow, and the levels' depths err with it.", "The remaining notes are on the crystal's structure and ground state.", "In a wide-gap oxide of Ti, V, Nb, Ta, Mo or W, the gap in r²SCAN is typically 0 to 15% below the measured edge of absorption, by our tests."], "caution": "Some of these results are doubtful; see the notes after them.", "structure": {"cell": {"a": 5.736, "b": 5.742, "c": 8.138, "alpha": 89.94, "beta": 89.97, "gamma": 89.94}, "sites": [["Sr", "2i", 0.0022, 0.4805, 0.7416], ["Sr", "2i", 0.4975, 0.9778, 0.7421], ["Zr", "1a", 0, 0, 0], ["Zr", "1b", 0, 0, 0.5], ["Zr", "1e", 0.5, 0.5, 0], ["Ti", "1h", 0.5, 0.5, 0.5], ["O", "2i", 0.0636, 0.9849, 0.2511], ["O", "2i", 0.2023, 0.7017, 0.9663], ["O", "2i", 0.2417, 0.7264, 0.5309], ["O", "2i", 0.2735, 0.241, 0.5287], ["O", "2i", 0.2985, 0.2022, 0.9694], ["O", "2i", 0.4424, 0.4916, 0.2592]], "relaxed_in": "r²SCAN", "starting_structure": "a calculated one from the Materials Project"}, "values": {"host_band_gap_eV": 4.24, "stable_charges": null, "transition_levels": [{"charges": "+2/+1", "above_valence_band_eV": null, "below_conduction_band_eV": null}, {"charges": "+1/0", "above_valence_band_eV": null, "below_conduction_band_eV": null}]}, "ground_state": {"method": "r²SCAN", "program": "our DFT code", "energy_above_hull_meV_per_atom": 14, "magnetic_order": "none"}, "notes_on_the_results": {"notes": ["Charges from +2 to 0 were calculated, in a supercell of 80 atoms whose images lie 11.5 Å apart. There, at one mean-value k-point, away from Γ, VASP relaxed eight defect structures with PBEsol, and then, with r²SCAN, the best at each charge that the defect held. A relaxation stops, often at its first step in the second functional, once it is predicted to gain under 4 meV more in the first or 8 meV in the second, and that gain is counted. One that runs out of steps may have up to 50 meV left. The size correction (after Kumagai and Oba) uses a static permittivity of 65 to over 200 by axis. Of three sites it is on the one that is lowest at a charge of +2, by 0.37 and 0.59 eV in PBEsol. Its other charges were started only there, and on another site its levels may differ. Of the six sites that O has, only three were calculated.", "VASP then ran HSE06 on three of the defect's structures and on the perfect cell, with the atoms held. Those are the states that were stable in r²SCAN or might become so, and the hybrid hasn't tested any other charge. The valence-band top is the perfect cell's highest level, moved by r²SCAN's step from its k-point to the true top, and the gap of 4.2 eV is HSE06's by our DFT code.", "The study in r²SCAN has these doubts. An electron traps itself beside it by 0.24 eV, and in the perfect crystal by 0.28 eV, so the defect hardly binds it, and the energy and levels at a charge of +1 aren't counted. The hybrid ran only on its structures, so a level beside a charge of +1 isn't settled here either.", "As the Fermi level rises through the gap, the defect's charge seems to go from +2 to +1, then 0. (+2/+1) isn't settled, and came out 4.12 eV above the valence-band top and 0.12 eV below the conduction-band bottom. (+1/0) isn't settled, and came out 4.20 eV above the valence-band top and 0.04 eV below the conduction-band bottom. No negative state was found to be stable in the gap.", "Counting from the valence-band top, the study from r²SCAN's energies, in the same gap, has (+2/+1) at 4.00 eV; (+1/0) unsettled at 4.22 eV. That study's energy at a charge of +1 isn't plain r²SCAN's, whose self-interaction tends to spread a carrier. The trapped electron's energy is taken from its orbital, as calculated in the same structure without that carrier. Not all of that study's levels are settled.", "At a charge of +2, its nearest Ti (at first 1.99 Å away) moves about 0.25 Å outwards, and its nearest Zr (at first 2.14 Å away) moves about 0.2 Å outwards. At a charge of +1, with one unpaired electron and 82% of the atoms' spin on one Ti, its nearest Ti (at first 1.99 Å away) moves about 0.3 Å outwards, and its nearest Zr (at first 2.14 Å away) moves about 0.2 Å outwards. At a charge of 0, its nearest Ti (at first 1.99 Å away) moves about 0.1 Å outwards, and its nearest Zr (at first 2.14 Å away) moves about 0.1 Å outwards.", "No run was made at a negative charge, since the search stops where PBEsol shows no level of the defect's own for more electrons, so such a state isn't ruled out."]}, "run_times": {"this_property": ["Our DFT code, r²SCAN single point (20 atoms, 36 k-points): 22 s on 4 vCPUs (Intel Xeon Platinum 8488C).", "Our DFT code, HSE06 single point (20 atoms, 24 k-points): 62 s on 16 vCPUs (AMD EPYC).", "Our DFT code, r²SCAN single point with band energies (20 atoms, 64 k-points, bands at 4 k-points): 23 s on 4 vCPUs (Intel Xeon Platinum 8488C).", "Our DFT code, r²SCAN DFPT Γ-point phonons, permittivity and Born charges with their ground state (20 atoms, 36 k-points, further k-points of its own for the field's response): 3.0 min on 4 vCPUs (Intel Xeon 6975P-C).", "Our DFT code, r²SCAN DFPT Γ-point phonons with their ground state (20 atoms, 150 k-points): 2.1 min on 16 vCPUs (AMD EPYC).", "pydefect, finite-size charge corrections, 11 runs: 2 to 4 s each on 4 vCPUs, summing to 29 s.", "Its runs, timed or not, include those on the perfect crystal, and the semilocal search for the defect's structures."]}}